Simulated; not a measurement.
{"formula": "IrF3", "space_group": "R-3c", "property": "point defect", "of": {"defect": "F vacancy"}, "method": {"name": "DD-RSH-CAM supercell at one k-point, with the atoms held where r²SCAN left them after a search in PBEsol, and corrected for its size", "program": "VASP 6.6.1, with our DFT code for the band gap and the permittivities, and pydefect 0.10.1 for the correction", "known_error": "Seven anion vacancies' levels were 0.2 eV from measured ones on average."}, "notes": ["Charges from +1 to −1 were calculated, in a supercell of 64 atoms whose images lie 9.9 Å apart. There, at one mean-value k-point, away from Γ, VASP relaxed seven defect structures with PBEsol, and then, with r²SCAN, the best at each charge that the defect held. A relaxation stops, often at its first step in the second functional, once it is predicted to gain under 4 meV more in the first or 8 meV in the second, and that gain is counted. One that runs out of steps may have up to 50 meV left. The size correction (after Kumagai and Oba) uses a static permittivity of 5.6 to 6.2 by axis.", "Each charge's spin was chosen at a k-point that splits degenerate levels, and in PBEsol unless another came close there, so a higher one may be the true one.", "The remaining notes are on the crystal's structure and ground state.", "In our tests on compounds of Rh, Ir, Pd, Pt or Au with oxygen or a halogen, the gap in r²SCAN was typically 30 to 50% narrower than HSE06's, which may itself be too wide."], "caution": "Some of these results are doubtful; see the notes after them.", "structure": {"cell": {"a": 4.94, "c": 13.723}, "sites": [["Ir", "6b", 0, 0, 0], ["F", "18e", 0.3301, 0, 0.25]], "relaxed_in": "r²SCAN", "starting_structure": "a measured one from the Crystallography Open Database"}, "values": {"host_band_gap_eV": 4.94, "stable_charges": [1, 0, -1], "transition_levels": [{"charges": "+1/0", "above_valence_band_eV": 0.35, "below_conduction_band_eV": 4.59}, {"charges": "0/-1", "above_valence_band_eV": 2.26, "below_conduction_band_eV": 2.68}]}, "ground_state": {"method": "r²SCAN", "program": "our DFT code", "energy_above_hull_meV_per_atom": 0, "magnetic_order": "none"}, "notes_on_the_results": {"notes": ["VASP then ran DD-RSH-CAM on three of the defect's structures and on the perfect cell, with the atoms held. Those are the states that were stable in r²SCAN or might become so, and the hybrid hasn't tested any other charge. The valence-band top is the perfect cell's highest level, moved by r²SCAN's step from its k-point to the true top, and the gap of 4.9 eV is DD-RSH-CAM's by our DFT code. These values leave out spin–orbit coupling, which narrows the ground state's gap by 0.08 eV. DD-RSH-CAM's share of exact exchange falls from 100% at short range to 21% at long range, which is the inverse of the crystal's electronic permittivity, and is half way between at 0.3 Å. Where a band edge is made of d levels whose shell isn't full, DD-RSH-CAM's gap can be far too wide: by 1 to 3 eV in the monoxides from MnO to NiO (Liu et al., 2020, J. Phys.: Condens. Matter 32, 015502). In our tests it is 0.7 eV too wide in TiO₂, whose shell is empty, and in LiCoO₂, whose cobalt has no moment, it is 6.5 eV where HSE06 gives 4.2.", "As the Fermi level rises through the gap, the defect's charge goes from +1 to 0, then −1. (+1/0) lies 0.35 eV above the valence-band top and 4.59 eV below the conduction-band bottom. (0/−1) lies 2.26 eV above the valence-band top and 2.68 eV below the conduction-band bottom.", "Counting from the valence-band top, the study from r²SCAN's energies, in HSE06's gap of 3.2 eV, has (0/−1) at 1.62 eV. That puts (0/−1) 1.60 eV below HSE06's conduction-band bottom.", "At a charge of +1, with two unpaired electrons and 91% of the atoms' spin on two Ir, its 2 nearest Ir (at first 2.01 Å away) move about 0.45 Å inwards. At a charge of 0, with one unpaired electron and 91% of the atoms' spin on one Ir, its 2 nearest Ir (at first 2.01 Å away) move about 0.45 Å inwards. At a charge of −1, its 2 nearest Ir (at first 2.01 Å away) move about 0.4 Å inwards.", "At a charge of +1, DD-RSH-CAM leaves a force of 1.9 eV/Å, net of any in the perfect cell, on an atom, so that state might gain up to some tenths of an eV by relaxing."]}, "run_times": {"this_property": ["Our DFT code, r²SCAN DFPT permittivity and Born charges with their ground state (8 atoms, 196 k-points, further k-points of its own for the field's response): 10 s on 16 vCPUs (AMD EPYC).", "Our DFT code, RPA@r²SCAN dielectric matrix at one q-point with its ground state (8 atoms, 9 k-points, 868 empty bands, 150 eV screening cutoff): 13 s on 4 vCPUs (AMD EPYC).", "Our DFT code, DD-RSH-CAM single point (8 atoms, 100 k-points): 15 s on 16 vCPUs (AMD EPYC).", "Our DFT code, DD-RSH-CAM's screened stand-in single point with band energies (8 atoms, 100 k-points, bands at 1 k-point): 32 s on 16 vCPUs (AMD EPYC).", "Our DFT code, r²SCAN single point (8 atoms, 100 k-points): 5 s on 4 vCPUs (AMD EPYC).", "Our DFT code, HSE06 single point with band energies (8 atoms, 100 k-points, bands at 1 k-point): 19 s on 16 vCPUs (AMD EPYC).", "Our DFT code, r²SCAN single point with band energies (8 atoms, 6×6×6 k-mesh, bands at 4 k-points): 7 s on 4 vCPUs (AMD EPYC).", "Our DFT code, r²SCAN DFPT Γ-point phonons, permittivity and Born charges with their ground state (8 atoms, 196 k-points, further k-points of its own for the field's response): 24 s on 16 vCPUs (Intel Xeon).", "pydefect, finite-size charge corrections, 9 runs: 2 to 3 s each on 4 vCPUs, summing to 20 s.", "Its runs, timed or not, include those on the perfect crystal, and the semilocal search for the defect's structures."]}}